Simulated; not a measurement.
{"formula": "Ti5NiSb2", "space_group": "I4/mcm", "property": "electric field gradients and quadrupole couplings", "method": {"name": "r²SCAN", "program": "our DFT code", "known_error": "In our tests on 74 crystals, none a known magnet or with a U, 83 quadrupole couplings lay typically 10% from the measured ones, but small ones can be far off, and in four salts with nearly degenerate d orbitals Fe's Mössbauer splittings were mostly 1.6 to 3 times too large."}, "notes": ["The gradients are for atoms at rest. Vzz is the tensor's principal value of largest size. A coupling is the size of eQVzz/h, for the isotope's tabulated quadrupole moment Q (Stone, IAEA, INDC(NDS)-0833, 2021). A site's number counts its element's sites in the structure's order.", "Spin–orbit coupling is left out, which can move the gradients at and beside Sb. In our tests it moved some heavy elements' by next to nothing, and Bi's in Bi₂Se₃ by over half.", "The gradient at Ni is less sure than the known error says. In our repeats of gradients over 0.3 × 10²¹ V/m² that passed our other checks, our DFT code's and VASP's sizes differed by over a quarter at 17 of 48 sites of Ni and 12 of 44 of Ir, against 4% of all others.", "The gradients are those of the magnetic state, whose order, uneven filling of the orbitals or slight distortion can give a site a gradient or an asymmetry that the structure's symmetry forbids. Where it makes a site's atoms differ, the largest is given. An NQR line leaves out the hyperfine field of that order, which would split it."], "caution": "Some of these results are doubtful; see the notes after them.", "values": {"sites": {"Ti1": {"Vzz_1e21_V_per_m2": -0.81, "asymmetry": 0.0, "isotope": "49Ti", "quadrupole_coupling_size_MHz": 4.85, "highest_NQR_line_MHz": 1.04}, "Ti2": {"Vzz_1e21_V_per_m2": 1.9, "asymmetry": 0.74, "isotope": "49Ti", "quadrupole_coupling_size_MHz": 11.4, "highest_NQR_line_MHz": 2.29}, "Ni": {"Vzz_1e21_V_per_m2": 2.17, "asymmetry": 0.0, "isotope": "61Ni", "quadrupole_coupling_size_MHz": 8.51, "highest_NQR_line_MHz": 4.25}, "Sb": {"Vzz_1e21_V_per_m2": 12.7, "asymmetry": 0.82, "Vzz_axis": "along c", "isotope": "121Sb", "quadrupole_coupling_size_MHz": 166, "highest_NQR_line_MHz": 45.3}}}, "structure": {"cell": {"a": 10.415, "c": 5.09}, "sites": [["Ti", "4b", 0, 0.5, 0.25], ["Ti", "16k", 0.0711, 0.2061, 0], ["Ni", "4a", 0, 0, 0.25], ["Sb", "8h", 0.1639, 0.6639, 0]], "relaxed_in": "r²SCAN", "starting_structure": "a calculated one, made by putting other elements into a structure from the Materials Project or the Crystallography Open Database and relaxing it with the learned potential PET-OMat"}, "ground_state": {"method": "r²SCAN", "program": "our DFT code", "energy_above_hull_meV_per_atom": 15, "magnetic_order": "ferromagnetic"}, "notes_on_the_results": {"notes": ["By Löwdin's projections, Sb's p orbital along the axis of Vzz holds 1.28 electrons, and the two across it 1.32 each on average. These counts move charge from anions to cations, so they compare only between sites with like neighbours, and to about 0.03 electron. In our tests an imbalance of under 0.2 electron followed the gradient poorly.", "At Ti1, Ti2 and Ni, a coarser mesh of k-points may change the gradient by up to a quarter, or by 0.04 × 10²¹ V/m² where it is small.", "Where the asymmetry is near 1, Vzz's sign and axis say little.", "The remaining notes are on the crystal's structure and ground state.", "DFT often gives a metal weak moments that the real one lacks, so this one's may not be real."]}, "run_times": {"this_property": ["Our DFT code, r²SCAN single point with electric field gradients, 2 runs (16 atoms, spin-polarised): 47 s (320 k-points) and 80 s (648 k-points) on 16 vCPUs (AMD EPYC).", "Our DFT code, r²SCAN single point (16 atoms, 320 k-points, spin-polarised): 51 s on 16 vCPUs (AMD EPYC).", "Together these used 47 vCPU-minutes."]}}